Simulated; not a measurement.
{"formula": "Gd3NbO7", "space_group": "Pnma", "property": "lattice thermal conductivity", "of": {"temperature_K": 300}, "method": {"name": "the phonons' Boltzmann equation with three-phonon, four-phonon and isotope scattering but none by spins, and wave-like tunnelling between branches, on forces from r²SCAN", "program": "The DFT code, phono3py 4.13 and FourPhonon 1.3, with our own scripts for the force constants", "known_error": "In our test of r²SCAN near 300 K on 44 crystals that are bonded in three dimensions, it lay typically 13% above single crystals' measured values and 50% above polycrystals', and one in ten was off by a factor of 2. None of those was a metal or a magnet, or held hydrogen."}, "notes": ["The crystal is taken as perfectly ordered, and any mixing of its elements on one kind of site, as in a solid solution, would usually lower the conductivity, and greatly if their masses differ widely.", "The conductivity is a mean over directions, for the perfect lattice as it is at 0 K, whether or not that survives to this temperature.", "The force constants were fitted to the forces in 36 randomly displaced supercells, with Born charges found by perturbation theory with PBEsol, on the crystal as relaxed in that.", "The forces are those of the antiferromagnetic state that was calculated, at 0 K. Heat that the spins carry is left out, and so is their scattering of phonons. That scattering would lower the lattice's part, above all where the spins are disordered. In our test at 300 K, MnF₂, MnO and MnTe, and NiO and Fe₂O₃ with a U, came out at 0.7 to 1.4 times their measured conductivities, but Cr₂O₃ at 3.4 times.", "The strongest bonds set the cubic forces' share, which says little of a loosely held atom.", "The carriers' medians are weighted by the heat that each mode carries, and that of the free path needn't be the product of the other two. These medians follow whichever modes still carry the heat, so more scattering can raise them.", "Branches are counted from the lowest at each wavevector.", "The phonons' mesh has 125 wavevectors, and a listed mode's share of the heat is that of all its equivalent wavevectors together. The modes nearest Γ also stand for the longer waves that the mesh misses, so their shares, and those of the lowest frequencies, depend on the mesh.", "Tunnelling between branches is in the conductivity, and is left out of the shares of the heat and of the medians.", "An element's sites are numbered in the order in which the structure lists them.", "The heat capacity and the diffusivity too are the vibrations' alone.", "Wavevectors q are in the reciprocal axes of the conventional cell.", "The remaining notes are on the crystal's structure and ground state.", "In a wide-gap oxide of Ti, V, Nb, Ta, Mo or W, the gap in r²SCAN is typically 0 to 15% below the measured edge of absorption, by our tests.", "r²SCAN can choose the wrong magnetic order, or give one to a crystal that really has none."], "caution": "The crystal's structure or ground state is in some doubt; see the notes after the results.", "structure": {"cell": {"a": 7.479, "b": 10.679, "c": 7.543}, "sites": [["Gd", "4c", 0.0138, 0.25, 0.2066], ["Gd", "8d", 0.2495, 0.5227, 0.0399], ["Nb", "4c", 0.0037, 0.25, 0.7471], ["O", "4c", 0.2479, 0.25, 0.6652], ["O", "8d", 0.0376, 0.126, 0.9521], ["O", "8d", 0.0431, 0.6121, 0.4087], ["O", "8d", 0.2428, 0.6169, 0.7706]], "relaxed_in": "r²SCAN", "starting_structure": "a calculated one from the Materials Project"}, "values": {"conductivity_W_per_m_K": 2.2, "conductivity_by_axis_W_per_m_K": {"a": 2.6, "b": 2.2, "c": 1.7}, "isotopically_pure_conductivity_W_per_m_K": 2.2, "conductivity_in_100_nm_grains_W_per_m_K": 1.8, "conductivity_by_axis_within_one_100_nm_grain_W_per_m_K": {"a": 2.1, "b": 1.8, "c": 1.5}, "frequency_below_which_heat_is_carried_in_100_nm_grains_cm-1": {"50%": 68, "90%": 320}, "percent_of_heat_by_the_lowest_three_branches_in_100_nm_grains": 32, "lattice_thermal_diffusivity_mm2_per_s": 0.9, "isochoric_heat_capacity_MJ_per_m3_K": 2.44, "heat_carriers": {"median_free_path_nm": 12, "median_speed_km_per_s": 2.5, "median_lifetime_ps": 5.6, "percent_of_heat_capacity_that_carries_half_the_heat": 0.49}, "frequency_below_which_heat_is_carried_cm-1": {"50%": 52, "90%": 251}, "percent_of_heat_by_frequency_cm-1": {"0 to 50": 47, "50 to 100": 26, "100 to 150": 9, "150 to 200": 6, "200 to 250": 2, "250 to 300": 2, "300 to 350": 2, "350 to 400": 1, "400 to 450": 1, "over 450": 5}, "percent_of_heat_by_branch": {"1": 15, "2": 17, "3": 10, "4": 19, "5": 2, "6": 1, "7 to 132": 37}, "modes_that_carry_the_most_heat": [{"branch": 1, "at": "q = (1/5, 0, 0)", "equivalent_wavevectors": 2, "frequency_cm-1": 26, "speed_km_per_s": 2.8, "lifetime_ps": 46, "percent_of_heat": 5.5}, {"branch": 2, "at": "q = (0, 1/5, 0)", "equivalent_wavevectors": 2, "frequency_cm-1": 23, "speed_km_per_s": 3.6, "lifetime_ps": 43, "percent_of_heat": 5.0}, {"branch": 4, "at": "q = (1/5, 0, 0)", "equivalent_wavevectors": 2, "frequency_cm-1": 50, "speed_km_per_s": 4.9, "lifetime_ps": 12, "percent_of_heat": 4.4}, {"branch": 3, "at": "q = (0, 0, 1/5)", "equivalent_wavevectors": 2, "frequency_cm-1": 26, "speed_km_per_s": 2.9, "lifetime_ps": 35, "percent_of_heat": 4.2}, {"branch": 4, "at": "q = (0, 1/5, 0)", "equivalent_wavevectors": 2, "frequency_cm-1": 37, "speed_km_per_s": 5.8, "lifetime_ps": 13, "percent_of_heat": 4.1}, {"branch": 2, "at": "q = (1/5, 0, 0)", "equivalent_wavevectors": 2, "frequency_cm-1": 33, "speed_km_per_s": 3.5, "lifetime_ps": 21, "percent_of_heat": 3.8}, {"branch": 4, "at": "q = (1/5, 1/5, 0)", "equivalent_wavevectors": 4, "frequency_cm-1": 63, "speed_km_per_s": 4.7, "lifetime_ps": 7.2, "percent_of_heat": 3.7}, {"branch": 2, "at": "q = (1/5, 1/5, 0)", "equivalent_wavevectors": 4, "frequency_cm-1": 33, "speed_km_per_s": 2.9, "lifetime_ps": 16, "percent_of_heat": 3.2}], "heat_capacity_weighted_anharmonic_linewidth_percent_of_frequency": 4.0, "cubic_forces_at_classical_thermal_displacements_percent_of_harmonic": 14, "four_phonon_percent_of_heat_carrying_phonons_scattering": 12, "tunnelling_percent_of_conductivity": 29}, "ground_state": {"method": "r²SCAN", "program": "dft", "energy_above_hull_meV_per_atom": 6, "magnetic_order": "antiferromagnetic", "kind_of_order_is_decided_in_this_method": false}, "notes_on_the_results": {"notes": ["The conductivity would be 11% higher without four-phonon scattering, and unchanged in the relaxation-time approximation.", "Our own correction for the longest sound waves, which phono3py's mesh samples poorly, gives 12% of the conductivity.", "The grains' walls are taken to scatter every phonon. The conductivity in grains includes 0.65 W/(m K) of tunnelling, which was calculated again with the walls' scattering added to the modes' widths. The values by axis within one grain include tunnelling.", "Tunnelling isn't calculated again for the mean values without four-phonon scattering and with one isotope of each element, but is held at 0.64 W/(m K).", "By the fitted force constants, the lowest optical mode at Γ is 28 cm⁻¹, with 52% of its kinetic energy on O (37% on O3) and 48% on Gd (35% on Gd2 and 13% on Gd1); and the lowest mode of the waves that double the cell, at q = (0, 0, 1/2), is 39 cm⁻¹, with 64% of its kinetic energy on Gd (39% on Gd2 and 25% on Gd1) and 34% on O (25% on O3). Under 40 cm⁻¹ the fit can be off by tens of cm⁻¹, and can hide a weak instability. A mode can be low because its atoms are heavy, so these shares needn't show which atom is held most loosely.", "A separate calculation of its harmonic spectrum, by frozen waves, found no imaginary mode at its own wavevectors.", "The remaining notes are on the crystal's structure and ground state.", "The crystal lies 6 meV per atom above another structure of this formula, one from the Materials Project in space group C222_1.", "The magnetic order is undecided, since the lowest states are too close to rank with confidence.", "The gap depends on the order: in r²SCAN and on the same k-points, another state, with a net moment of 7.0 μB per formula unit, has a gap that is 0.12 eV narrower."]}, "run_times": {"this_property": ["Drawing of randomly displaced supercells: 3 s on 4 vCPUs (AMD EPYC).", "r²SCAN single point, 40 runs (spin-polarised): from 44 s (132 atoms, 2 k-points) to 4.3 min (220 atoms, 4 k-points) on 16 vCPUs (AMD EPYC), summing to 72 min.", "PBEsol single point, 2 runs (44 atoms, spin-polarised): 17 s (3×3×3 k-mesh) and 37 s (72 k-points) on 16 vCPUs (AMD EPYC).", "PBEsol relaxation (44 atoms, 3×3×3 k-mesh, spin-polarised, 7 steps): 48 s on 16 vCPUs (AMD EPYC).", "PBEsol single point with band energies, 2 runs (44 atoms, 72 k-points, spin-polarised): 37 s (bands at 5 k-points) and 83 s (bands at 56 k-points) on 16 vCPUs (AMD EPYC).", "PBEsol DFPT permittivity and Born charges with their ground state (44 atoms, 36 k-points, further k-points of its own for the field's response, spin-polarised): 4.2 min on 16 vCPUs (AMD EPYC).", "phono3py and FourPhonon, phonon Boltzmann transport with three-phonon scattering and randomly sampled four-phonon processes, after a fit of force constants to given forces (44 atoms, 125 three-phonon q-points): 12 min on 16 vCPUs (AMD EPYC).", "Together these used 25 vCPU-hours."]}}